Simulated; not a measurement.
{"formula": "SrPbZn2F8", "space_group": "I-4", "property": "effective masses", "method": {"name": "r²SCAN without spin–orbit coupling or phonons, as the bare bands' conductivity masses, averaged over each edge's carriers at 300 K", "program": "The DFT code and BoltzTraP2 26.3.1"}, "notes": ["A carrier's mass is the harmonic mean over directions.", "The distance to the next band is the least at one k-point, among the states within 0.1 eV of the edge.", "Spin–orbit coupling on its heavy atoms can change the masses markedly.", "Coordinates of k are in the reciprocal axes of the conventional cell.", "The remaining notes are on the crystal's structure and ground state.", "Without spin–orbit coupling, the gap in r²SCAN of a halide of Tl or Pb is typically about 10% too narrow.", "With spin–orbit coupling a gap in r²SCAN is usually too narrow, so it needn't be nearer the real one than the gap without."], "caution": "Some of these results are doubtful; see the notes after them.", "structure": {"cell": {"a": 5.476, "c": 11.723}, "sites": [["Sr", "2a", 0, 0, 0], ["Pb", "2c", 0, 0.5, 0.25], ["Zn", "2b", 0, 0, 0.5], ["Zn", "2d", 0, 0.5, 0.75], ["F", "8g", 0.1615, 0.2499, 0.8368], ["F", "8g", 0.1675, 0.7497, 0.4162]], "relaxed_in": "r²SCAN", "starting_structure": "a calculated one from the Alexandria database"}, "values": {"electron_mass_mₑ": 1.1, "electron_masses_by_direction_mₑ": {"in the ab plane": 0.94, "along c": 2.0}, "electron_density_of_states_mass_mₑ": 1.3, "effective_density_of_conduction_states_at_300_K_per_cm3": 3.9e+19, "conduction_bottom_at": "zone-boundary point k = (0, 0, 1)", "distance_to_the_next_conduction_band_eV": 1.14, "hole_mass_mₑ": 4.2, "hole_masses_by_direction_mₑ": {"in the ab plane": 8.0, "along c": 2.2}, "hole_density_of_states_mass_mₑ": 9.1, "effective_density_of_valence_states_at_300_K_per_cm3": 6.9e+20, "valence_top_at": "zone-boundary point k = (0, 0, 1)", "distance_to_the_next_valence_band_eV": 1.03}, "ground_state": {"method": "r²SCAN", "program": "dft", "energy_above_hull_meV_per_atom": 23, "magnetic_order": "none"}, "notes_on_the_results": {"on_the_method": {"known_error": "We have no test on bands as narrow as its holes', whose masses depend strongly on the functional, and whose real carriers often hop as small polarons."}}, "run_times": {"this_property": ["r²SCAN single point with band energies (12 atoms, 75 k-points, bands at 49 k-points): 23 s on 4 vCPUs (Intel Xeon).", "r²SCAN single point with band energies, 4 runs (12 atoms, 75 k-points): from 10 s to 31 s (both of those: bands at 320 k-points) on 16 vCPUs, summing to 64 s.", "BoltzTraP2, band interpolation and Boltzmann transport (12 atoms, 2 bands, 557 irreducible k-points): 4 s on 4 vCPUs (Intel Xeon).", "Together these used 19 vCPU-minutes."]}}